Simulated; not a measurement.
{"formula": "Fr2AgPuBr6", "space_group": "Fm-3m", "property": "band gap", "method": {"name": "HSE06, without phonons or spin–orbit coupling", "program": "dft", "known_error": "We have no test on such magnets, and in our tests on four magnetic dioxides of actinides HSE06 missed the measured gap by 0.3 eV on average."}, "notes": ["Spin–orbit coupling, which is left out, splits the 5f bands of plutonium, and may change this gap markedly.", "The remaining notes are on the crystal's structure and ground state.", "Nearly all the compounds of Fr from which the hull is built are copies of like elements' compounds, so a missing competing phase is likelier than usual.", "A partly filled 5f shell has several states in r²SCAN, and a calculation can end in one that is up to 0.1 eV per atom above the lowest, with another gap and another ranking of the magnetic orders.", "r²SCAN puts the filled 5f levels of plutonium too high and the empty ones too low, so the real gap may be much wider than r²SCAN's, as it was by 1.5 to 2 eV in our tests of three dioxides.", "r²SCAN+rVV10 can choose the wrong magnetic order, or give one to a crystal that really has none."], "caution": "Some of these results are doubtful; see the notes after them.", "structure": {"cell": {"a": 11.316}, "sites": [["Fr", "8c", 0.25, 0.25, 0.25], ["Ag", "4a", 0, 0, 0], ["Pu", "4b", 0.5, 0.5, 0.5], ["Br", "24e", 0.2486, 0, 0]], "relaxed_in": "r²SCAN+rVV10", "starting_structure": "a guess, made by putting other elements into another crystal's structure, with its cell estimated from like compounds, by learned potentials and a fit to DFT's volumes"}, "values": {"band_gap_eV": 3.17, "gap_type": null, "least_direct_gap_eV": null, "band_gap_with_spin_orbit_eV": null}, "ground_state": {"method": "r²SCAN+rVV10", "program": "dft", "energy_above_hull_meV_per_atom": 0, "band_gap_eV": 1.05, "band_gap_with_spin_orbit_eV": 0.92, "magnetic_order": "ferromagnetic", "kind_of_order_is_decided_in_this_method": false}, "notes_on_the_results": {"notes": ["Whether the gap is direct is left open, since the calculated cell, of 20 atoms, is nearly 2 copies of a smaller one, whose bands it folds together.", "HSE06's state is the lower of two that were found with the d or f orbitals filled differently, by 90 meV per atom.", "HSE06 with spin–orbit coupling isn't set up here for magnets. The change that the coupling makes in r²SCAN+rVV10 would leave a gap of 3.04 eV, but what it does to this partly filled shell there needn't hold in HSE06.", "The remaining notes are on the crystal's structure and ground state.", "The ground state's moments on plutonium are the spins alone, without the orbital moments that spin–orbit coupling brings. The real moments on plutonium, and their order, may be quite different, or they may vanish.", "The magnetic order is undecided, since an order that lay near or below parallel spins in rougher runs has no final run on this structure.", "A distortion to a lower symmetry shifts atoms by up to 0.02 Å, which is averaged out in the structure that is given.", "A run with spin–orbit coupling can settle in several states, so it was started both afresh and from the saved density of a run without the coupling. The start from the density gives the values with the coupling, since it ended 170 meV per Pu atom below the fresh start, which had a gap of 0.24 eV. These starts can't rule out a still lower state. Each run that read the density was on the DFT code, and its time includes a repeat of the run that saved it."]}, "run_times": {"this_property": ["HSE06 single point with band energies, 2 runs (20 atoms, 8 k-points, bands at 2 k-points, spin-polarised): 5.4 to 5.8 min each on 32 vCPUs (Intel Xeon).", "PBEsol+U single point, 6 runs (20 atoms, 4 k-points, spin-polarised): 39 to 62 s each on 4 vCPUs (Intel Xeon), summing to 5.1 min.", "PBEsol+U search for the lowest filling of the orbitals (20 atoms, 4 k-points, spin-polarised, light settings): 8.4 min on 4 vCPUs (Intel Xeon).", "Together these used 6.9 vCPU-hours."]}}